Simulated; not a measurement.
{"formula": "Ir3ZnAl2", "space_group": "P4/mmm", "property": "relaxed structure and formation energy", "method": {"name": "r²SCAN", "program": "our DFT code", "known_error": "On alloys and other crystals with few anions or none in our tests, it missed measured formation enthalpies by 0.05 eV per atom and volumes by 1.5% on average. Its competing phases and elements may have used one too. Put on one zero, their energies agreed within 0.13 meV per atom in nine of ten, but about one magnetic run in fifty ended in another state."}, "notes": ["A learned potential took the relaxation's first steps, and DFT finished it. No distortion of lower symmetry was looked for, except any that an order of spins or orbitals brings, so the crystal may be unstable against one.", "The values with spin–orbit coupling rest on a further run, with no atom moved. All the others leave it out. In our tests on six compounds, our DFT code and VASP differed by 0.01 eV per atom on average in the coupling's effect on the formation energy.", "The hull is built from a list of measured and predicted phases of these elements, in the same method. Most of those were relaxed by a learned potential and then loosely by DFT, which in a few left the potential's cell as it was.", "In our tests the cohesive energies of 22 transition metals missed by 0.4 eV per atom on average, and a compound carries its elements' errors in proportion.", "The states at the Fermi level are averaged over about 0.1 eV.", "A label such as Ir1 counts that element's sites, in the structure's order.", "The formation energy is relative to fcc Ir, hcp Zn and fcc Al.", "Our list of phases has no other structure of this formula, so none was compared."], "structure": {"cell": {"a": 2.991, "c": 9.003}, "sites": [["Ir", "1a", 0, 0, 0], ["Ir", "2g", 0, 0, 0.3286], ["Zn", "1d", 0.5, 0.5, 0.5], ["Al", "2h", 0.5, 0.5, 0.1698]], "relaxed_in": "r²SCAN", "before_relaxation": {"source": "a calculated one from the Alexandria database", "space_group": "P4/mmm", "cell": {"a": 3.023, "c": 9.064}, "sites": [["Ir", "1a", 0, 0, 0], ["Ir", "2g", 0, 0, 0.3267], ["Zn", "1d", 0.5, 0.5, 0.5], ["Al", "2h", 0.5, 0.5, 0.1705]]}}, "values": {"formation_energy_eV_per_atom": -0.823, "energy_above_hull_meV_per_atom": 0, "cohesive_energy_eV_per_atom": 5.83, "band_gap_eV": 0.0, "states_at_fermi_level_per_eV_per_atom": 0.16, "unenhanced_sommerfeld_coefficient_mJ_per_K2_per_mol_of_atoms": 0.38, "density_g_per_cm3": 14.35, "volume_Å3_per_atom": 13.42, "magnetic_order": "none", "formation_energy_with_spin_orbit_eV_per_atom": -0.794, "band_gap_with_spin_orbit_eV": 0.0, "states_at_fermi_level_with_spin_orbit_per_eV_per_atom": 0.17, "dimensions_of_bonding": 3, "is_polar": false, "nearest_neighbours_Å": {"Ir–Al": 2.55, "Ir–Zn": 2.62}, "neighbours": {"Ir1": "8 Al at 2.61 Å and 6 Ir (2 at 2.96 and 4 at 2.99 Å)", "Ir2": "4 Al at 2.55 Å, 4 Zn at 2.62 Å and 6 Ir (1 at 2.96, 4 at 2.99 and 1 at 3.09 Å)", "Zn": "8 Ir at 2.62 Å, 2 Al at 2.97 Å and 4 Zn at 2.99 Å", "Al": "8 Ir (4 at 2.55 and 4 at 2.61 Å), 1 Zn at 2.97 Å and 5 Al (4 at 2.99 and 1 at 3.06 Å)"}, "lowest_mixture_of_other_formulas": [{"formula": "Ir4ZnAl3", "space_group": "R-3m", "share_of_atoms": 0.667, "formation_energy_eV_per_atom": -0.89, "structure_is_by_analogy": true}, {"formula": "Ir2ZnAl", "space_group": "P4/mmm", "share_of_atoms": 0.333, "formation_energy_eV_per_atom": -0.681, "structure_is_from": "OQMD"}], "energy_above_that_mixture_meV_per_atom": -2}, "notes_on_the_results": {"notes": ["The relaxed crystal is itself among the listed phases, one from Alexandria.", "No lower state came from starting with parallel spins."]}, "run_times": {"relaxation_and_ground_state": ["The learned potential PET-MAD, first guess at the structure, which DFT may not use (6 atoms): 18 s on 4 vCPUs (AMD EPYC).", "Our DFT code, r²SCAN single point, 5 runs (6 atoms): from 5 s (392 k-points, light settings) to 11 s (392 k-points, spin-polarised, light settings) on 4 vCPUs (AMD EPYC), summing to 38 s.", "Our DFT code, r²SCAN relaxation (6 atoms, 486 k-points, 5 steps): 9 s on 4 vCPUs (AMD EPYC).", "Our DFT code, r²SCAN relaxation (6 atoms, 1,152 k-points, 3 steps): 6 s on 16 vCPUs (AMD EPYC).", "Our DFT code, r²SCAN single point with band energies (6 atoms, 486 k-points, bands at 247 k-points): 11 s on 4 vCPUs (AMD EPYC).", "Our DFT code, r²SCAN single point with density of states (6 atoms, 288 k-points, 2,304-point k-mesh for the density of states): 11 s on 4 vCPUs (AMD EPYC).", "Our DFT code, r²SCAN+SOC single point with density of states (6 atoms, 288 k-points, 2,304-point k-mesh for the density of states): 16 s on 16 vCPUs (AMD EPYC).", "Together these used 12 vCPU-minutes."]}}